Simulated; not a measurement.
{"material": "amorphous Sb₂₁Ga₂₀Se₄₉Te₁₀", "family": "infrared chalcogenide glasses", "design": {"base": "Se", "second": "Te", "second_percent": 10, "third": "Ga", "third_percent": 20, "fourth": "Sb", "fourth_percent": 21}, "nominal_atomic_percent": {"Ga": 20.0, "Sb": 21.0, "Se": 49.0, "Te": 10.0}, "method": "One cell of this glass, which learned potentials quenched from the melt and DFT then relaxed. One cell's values scatter about the glass's. The melts were cooled under a load, which was chosen to bring six trial glasses near their measured densities. So fast a quench leaves more disorder than a real glass has, and the composition may really crystallise or unmix. VASP then calculated the cells in r²SCAN+rVV10 at one k-point, without spin. A cell counts as relaxed if no force is over 0.15 eV/Å. A learned potential proposes how the ions follow a strain or a field, and directions in which it slides are pinned. That can leave one cell's modulus a fifth too high. The moduli are Voigt's averages, an upper bound. Neighbours are counted within 0.4 Å of the sum of their covalent radii but not across four-membered rings, and their means are over the atoms. The mean bond length averages each kind of bond's median. The formation energy is from the elements' crystals and molecules, whose runs had their own cutoff and k-meshes, with no correction. The electrons' responses are plain r²SCAN's. The spectrum is of independent electrons on a finer mesh, with the empty bands raised by HSE06's shift. Tauc's line is fitted where α is 100,000 to 400,000 per cm. The index is at 1550 nm, from that spectrum alone. The index leaves out the defects' absorption, below the Tauc gap or under 0.25 eV in r²SCAN. A nearly gapless cell's index can be a fifth from the others'.", "check_against_measurements": {"summary": "Against measurements on chalcogenide films and glasses, this method's mean error, and its root-mean-square error in a change, were: density 3% low and 4% (32 cases, and 1 with no value); Young's modulus 14% low and 20% (32 cases); index 7% high and 11% (18 cases); dielectric constant κ 4% high and 24% (8 cases, and 2 with no value); Tauc gap 22% low and 29% (27 cases). Over amorphous materials of all sorts, they were 1% high and 2% for 50 bond lengths, and 1% high and 13% for 53 coordination numbers. Between like materials the Tauc gap did no better than predicting no change. There were too few cases to judge dielectric constant κ. No formation energy or thermal conductivity was compared.", "properties": {"density": {"bar": "met", "least_change_taken_as_resolved": "10%"}, "Young's modulus": {"bar": "missed, with an error in a change of 20%, against a bar of 13% and 44% for predicting no change", "least_change_taken_as_resolved": "22%"}, "refractive index": {"bar": "missed, with an error in a change of 11%, against a bar of 3.5% and 22% for predicting no change", "least_change_taken_as_resolved": "13%"}, "mean bond length": {"bar": "missed, with an error in a change of 2.7% among films, against a bar of 2% and 22% for predicting no change", "least_change_taken_as_resolved": "4%"}, "mean coordination number": {"bar": "missed, with an error in a change of 13% (15% among films), against a bar of 10% and 69% for predicting no change", "least_change_taken_as_resolved": "17%"}}, "failed": {"Tauc gap, between like materials": "an error in a change of 29%, against a bar of 9% and 24% for predicting no change"}}, "atoms_in_the_cell": {"Ga": 20, "Sb": 22, "Se": 50, "Te": 10}, "density_g_per_cm3": 5.065, "youngs_modulus_gpa": 23.233, "mean_coordination": 2.863, "mean_bond_length_angstrom": 2.584, "formation_energy_ev_per_atom": -0.357, "static_dielectric_constant": 17.052, "refractive_index": 3.086, "tauc_gap_ev": 1.484, "bulk_modulus_gpa": 18.422, "shear_modulus_gpa": 9.007, "electronic_dielectric_constant": 10.039, "hse06_gap_between_levels_at_gamma_ev": 0.813, "failures": [], "structure_from_the_learned_potential": {"cubic_cell_side_angstrom": 14.385, "positions_angstrom": {"Ga": [[6.213, 1.06, 0.178], [1.706, 7.086, 7.472], [1.444, 7.979, 3.998], [12.204, 10.754, 14.161], [14.062, 5.498, 4.864], [10.095, 10.849, 2.671], [13.16, 2.842, 13.61], [4.445, 4.387, 8.28], [9.492, 2.32, 14.384], [14.361, 5.278, 1.637], [12.484, 8.227, 2.491], [4.644, 0.48, 3.454], [7.465, 1.833, 11.019], [8.113, 4.373, 8.56], [8.203, 14.147, 2.735], [7.508, 3.445, 3.046], [14.031, 0.767, 11.574], [1.328, 3.962, 7.66], [13.261, 11.529, 11.383], [9.448, 8.226, 14.37]], "Sb": [[8.989, 0.953, 7.257], [1.037, 11.112, 8.719], [2.77, 5.039, 0.043], [12.638, 14.028, 7.34], [0.525, 13.827, 0.204], [0.951, 0.562, 4.527], [11.619, 2.205, 3.689], [3.491, 10.715, 5.994], [10.536, 7.184, 7.509], [6.096, 9.779, 12.062], [4.479, 13.482, 11.736], [11.076, 8.558, 11.054], [6.707, 10.531, 3.971], [6.254, 6.528, 6.062], [2.529, 6.438, 11.093], [10.598, 3.588, 11.003], [6.798, 11.876, 8.743], [4.124, 0.326, 6.935], [6.722, 7.414, 2.145], [13.516, 11.488, 3.855], [3.587, 12.778, 14.355], [3.148, 9.323, 14.361]], "Se": [[4.004, 0.828, 1.178], [13.585, 3.065, 11.197], [8.748, 8.024, 12.086], [2.798, 9.055, 8.19], [8.038, 6.756, 8.221], [8.788, 12.251, 4.256], [14.296, 7.711, 5.937], [7.441, 13.477, 0.607], [13.359, 11.495, 6.924], [8.752, 6.253, 1.138], [0.256, 9.384, 2.408], [6.876, 1.288, 4.067], [11.876, 12.185, 1.663], [14.156, 9.573, 10.323], [5.069, 10.842, 0.881], [13.809, 3.578, 6.245], [4.959, 12.827, 4.646], [6.395, 3.797, 6.926], [10.182, 3.144, 8.156], [1.462, 12.661, 3.315], [10.255, 0.875, 1.856], [7.827, 4.228, 10.966], [3.014, 5.305, 6.437], [7.3, 3.199, 0.577], [12.407, 5.834, 3.013], [5.999, 10.046, 6.442], [11.262, 9.381, 4.165], [3.128, 2.034, 4.491], [11.95, 8.335, 0.115], [8.552, 10.194, 1.006], [10.358, 13.59, 8.551], [6.944, 0.846, 8.895], [4.247, 12.538, 8.51], [3.658, 8.715, 4.224], [12.61, 0.384, 13.539], [0.273, 2.97, 1.08], [1.803, 0.594, 12.631], [6.212, 9.479, 9.504], [5.416, 1.582, 12.32], [0.659, 5.788, 9.232], [11.407, 6.109, 9.722], [11.57, 14.175, 4.834], [11.002, 11.388, 12.177], [0.137, 11.374, 13.517], [13.817, 13.4, 10.007], [1.654, 13.927, 6.807], [1.655, 5.594, 3.408], [0.678, 6.6, 14.18], [2.674, 4.063, 12.073], [3.444, 10.415, 11.965]], "Te": [[8.284, 7.931, 4.597], [9.628, 0.898, 12.139], [2.949, 2.322, 8.968], [4.803, 7.069, 13.826], [7.155, 12.426, 11.642], [5.008, 6.299, 9.86], [11.068, 4.366, 13.999], [5.497, 5.125, 3.374], [10.394, 9.751, 8.604], [9.551, 3.916, 4.581]]}}, "structure_relaxed_by_dft": {"cubic_cell_side_angstrom": 14.499, "positions_angstrom": {"Ga": [[6.245, 1.065, 0.27], [1.781, 7.225, 7.516], [1.537, 8.009, 3.967], [12.365, 10.783, 14.365], [14.203, 5.535, 4.891], [10.29, 10.978, 2.753], [13.215, 2.802, 13.77], [4.453, 4.439, 8.373], [9.561, 2.27, 0.19], [14.452, 5.308, 1.679], [12.676, 8.299, 2.613], [4.664, 0.488, 3.55], [7.427, 1.756, 11.112], [8.155, 4.257, 8.585], [8.321, 14.284, 2.695], [7.403, 3.567, 3.076], [14.001, 0.685, 11.671], [1.378, 4.096, 7.617], [13.314, 11.574, 11.497], [9.551, 8.324, 0.085]], "Sb": [[9.311, 1.245, 6.612], [1.017, 11.251, 8.871], [2.722, 5.029, 14.499], [12.862, 13.971, 7.155], [0.534, 13.895, 0.187], [1.008, 0.668, 4.463], [11.104, 2.347, 4.444], [3.586, 10.912, 5.95], [10.716, 7.017, 7.761], [6.095, 9.888, 12.069], [4.562, 13.715, 11.768], [11.156, 8.56, 11.258], [6.883, 10.698, 4.008], [6.617, 6.202, 5.897], [2.533, 6.52, 11.177], [10.619, 3.467, 11.151], [6.752, 12.149, 8.783], [4.134, 0.462, 7.043], [6.752, 7.561, 2.193], [13.825, 11.631, 3.949], [3.578, 12.864, 14.391], [3.058, 9.39, 14.409]], "Se": [[4.015, 0.705, 1.231], [13.606, 3.014, 11.343], [8.844, 8.062, 12.296], [2.766, 9.269, 8.236], [8.166, 6.664, 8.227], [8.976, 12.46, 4.253], [14.483, 7.748, 5.937], [7.455, 13.574, 0.614], [13.565, 11.399, 7.048], [8.735, 6.338, 1.129], [0.365, 9.267, 2.325], [6.934, 1.333, 3.997], [12.124, 12.25, 1.74], [14.261, 9.641, 10.429], [4.914, 10.93, 0.987], [13.967, 3.594, 6.246], [5.136, 13.072, 4.856], [6.324, 3.571, 7.134], [10.304, 3.206, 8.123], [1.595, 12.906, 3.206], [10.392, 0.969, 2.148], [7.875, 4.151, 11.017], [3.128, 5.455, 6.493], [7.353, 3.213, 0.606], [12.508, 5.881, 3.071], [6.071, 10.222, 6.459], [11.483, 9.545, 4.274], [3.289, 2.132, 4.585], [12.043, 8.381, 0.232], [8.726, 10.339, 1.077], [10.365, 13.666, 7.756], [6.931, 0.703, 9.097], [4.185, 12.682, 8.578], [3.738, 8.752, 4.342], [12.673, 0.344, 13.729], [0.23, 2.984, 1.106], [1.715, 0.526, 12.638], [6.242, 9.641, 9.542], [5.416, 1.606, 12.551], [0.717, 5.9, 9.258], [11.537, 6.088, 10.037], [12.567, 13.943, 4.557], [11.101, 11.375, 12.407], [0.15, 11.442, 13.605], [13.556, 13.484, 10.092], [1.695, 14.041, 6.729], [1.669, 5.587, 3.42], [0.624, 6.564, 14.27], [2.617, 4.111, 12.116], [3.467, 10.536, 12.045]], "Te": [[8.309, 8.188, 4.546], [9.584, 0.874, 12.4], [2.84, 2.415, 9.034], [4.684, 7.137, 13.891], [7.163, 12.54, 11.715], [5.013, 6.374, 9.944], [11.075, 4.333, 14.057], [5.404, 5.263, 3.248], [10.507, 9.658, 8.744], [9.246, 4.513, 4.641]]}}, "run_times": ["melt and quench on a learned NEP in LAMMPS, and an anneal on PET-MAD-S 1.6, 6 runs (98 to 102 atoms): 700 to 796 s each on 4 vCPUs (Intel Xeon).", "r²SCAN+rVV10 relaxation in VASP, 6 runs (98 to 102 atoms): 403 to 1,443 s each on 16 vCPUs (AMD EPYC, Intel Xeon).", "r²SCAN response to a field in VASP, 4 runs (98 to 102 atoms): 1,832 to 2,948 s each on 16 vCPUs (AMD EPYC).", "r²SCAN+rVV10 force constants in VASP, 4 runs (98 to 102 atoms): 377 to 1,200 s each on 16 vCPUs (AMD EPYC, Intel Xeon).", "r²SCAN+rVV10 elastic constants in VASP, 6 runs (98 to 102 atoms): 664 to 840 s each on 16 vCPUs (AMD EPYC, Intel Xeon).", "HSE06 levels in VASP, 4 runs (98 to 102 atoms): 135 to 292 s each on 16 vCPUs (AMD EPYC, Intel Xeon).", "r²SCAN optical spectrum in VASP, 4 runs (98 to 102 atoms): 388 to 676 s each on 16 vCPUs (AMD EPYC, Intel Xeon)."]}